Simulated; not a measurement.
{"formula": "Fe4B6O12S", "space_group": "Cm", "property": "refractive index and optical absorption", "method": {"name": "r²SCAN+U by independent particles, moved to HSE06's gap, without excitons, local fields, phonons or spin–orbit coupling", "program": "dft", "known_error": "We have no test on magnets, and in our tests on 54 other crystals with direct gaps over 1.2 eV, it missed the refractive index measured below the gap by 3% on average."}, "notes": ["In a magnet one shift for all transitions is crude, and those within an ion's own shell, which colour many such crystals, are missing.", "The onsets share the error of HSE06's gap. In our tests on 44 magnetic insulators of 3d metals, HSE06 missed the measured gap, mostly an edge of absorption, by 0.7 eV on average, and was usually too wide.", "Coordinates of k are in the reciprocal axes of the conventional cell.", "The remaining notes are on the crystal's structure and ground state.", "In our tests on oxides, the gap in r²SCAN with a U missed measured ones by 0.5 eV on average, and was about as often too wide as too narrow.", "r²SCAN+U can choose the wrong magnetic order, or give one to a crystal that really has none.", "With a U, an order of the d orbitals can distort a crystal far more than it really does."], "caution": "The crystal's structure or ground state is in some doubt; see the notes after the results.", "structure": {"cell": {"a": 7.711, "b": 10.853, "c": 6.677, "beta": 124.85}, "sites": [["Fe", "2a", 0, 0, 0], ["Fe", "2a", 0.3439, 0, 0.6909], ["Fe", "4b", 0.0194, 0.3253, 0.3426], ["B", "4b", 0.2242, 0.3742, 0.0982], ["B", "4b", 0.3497, 0.2492, 0.8458], ["B", "4b", 0.4743, 0.3739, 0.5949], ["O", "2a", 0.0579, 0, 0.6282], ["O", "2a", 0.7781, 0, 0.0664], ["O", "4b", 0.1413, 0.2106, 0.6323], ["O", "4b", 0.2823, 0.3507, 0.3482], ["O", "4b", 0.3475, 0.2871, 0.0564], ["O", "4b", 0.4188, 0.3559, 0.7705], ["O", "4b", 0.494, 0.1417, 0.9264], ["S", "2a", 0.3467, 0, 0.3446]], "relaxed_in": "r²SCAN+U (U = 2.5 eV on Fe)", "starting_structure": "a guess, made by putting other elements into another crystal's structure, and relaxing or resizing it with learned potentials"}, "values": {"refractive_index_at_long_wavelengths": 1.83, "electronic_permittivity": 3.33, "refractive_index_at_589_nm": 1.86, "refractive_index_at_589_nm_by_polarisation": {"at 53° from c": 1.85, "at 28° from b": 1.86, "at 34° from a": 1.87}, "abbe_number": 33, "onset_of_direct_absorption_at_1_per_μm_eV": 3.58, "onset_above_band_gap_eV": 0.04, "onset_of_direct_absorption_at_10_per_μm_eV": 5.03, "direct_absorption_at_589_nm_per_μm": 0, "efficiency_of_an_ideal_solar_cell_0.5_μm_thick_by_direct_absorption_percent": 0.8}, "ground_state": {"method": "r²SCAN+U", "program": "dft", "energy_above_hull_meV_per_atom": 0, "magnetic_order": "ferrimagnetic"}, "notes_on_the_results": {"notes": ["Every transition is moved up by 0.68 eV, which makes the least direct gap 3.56 eV, as in HSE06. That is also its band gap, to within 0.02 eV.", "The transition across r²SCAN+U's least direct gap, at the zone-boundary point k = (0.5, 0.5, −0.5), is forbidden or nearly so: its Kane energy 2|p|²/m is under 0.01 eV. No transition at that point up to 3.0 eV higher has a mean Kane energy of 1 eV.", "Some polarisation reaches 1 per μm at 3.57 eV, and at 3.77 eV all of them do, a spread of 0.20 eV. The first polarisation lies at 55° from b and the last at 46° from c, 89° apart. In between, the strongest absorption falls back to 1.7 per μm, at 3.66 eV.", "Up to 11 eV, the mean ε₂, smoothed by 0.1 eV, has 5 peaks, of which the lowest in energy and the most prominent are 0.60 at 4.3 eV, 2.0 at 7.4 eV, 2.4 at 8.7 eV and 2.8 at 10.1 eV.", "The remaining notes are on the crystal's structure and ground state.", "The crystal's structure is within 0.1 Å of space group I-43m.", "The crystal's relaxation began in space group I-43m with 23 atoms in the primitive cell, and didn't keep that symmetry.", "One compound that might be among its lowest competing phases, Fe₇S₈ (from the Materials Project, space group P3_121, with 45 atoms in its primitive cell), went uncalculated, so the energy above the hull may be too low.", "Its opposed Fe moments are equal, as in an antiferromagnet, and it counts as ferrimagnetic only because no symmetry relates their sites."]}, "run_times": {"this_property": ["HSE06 single point with band energies (23 atoms, 36 k-points, bands at 8 k-points, spin-polarised): 2.1 min on 16 vCPUs (AMD EPYC).", "r²SCAN+U single point with independent-particle optics (23 atoms, 180 k-points, 90-point k-mesh for the optics, 157 bands, k·p interpolation between the k-points, spin-polarised): 2.0 min on 16 vCPUs (AMD EPYC).", "r²SCAN+U single point with independent-particle optics (23 atoms, 180 k-points, 1 k-point for the optics, 53 empty bands, spin-polarised): 2.8 min on 16 vCPUs (AMD EPYC).", "Together these used 1.9 vCPU-hours."]}}